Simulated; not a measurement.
{"formula": "La6AgSe5", "space_group": "C2/m", "property": "optical response and colour of a metal", "method": {"name": "r²SCAN+rVV10", "program": "dft", "known_error": "In our tests on 21 metals, its reflectance near 633 nm missed the measured one by 4 percentage points in the median, but by 19 to 28 in copper, TiN and AuAl₂, and in an earlier test by 38 in VN."}, "notes": ["The spectrum is that of independent particles, without local fields or spin–orbit coupling. The free electrons' damping isn't calculated, but taken as 0.1 eV. The transitions between bands are smeared by 0.1 eV, and their lifetimes, which would smooth peaks and dips, are left out.", "A reflectance is a flat surface's at normal incidence, and the colour is that of its mirror reflection in daylight. They and ε are means over polarisations. The film is free-standing and has that mean ε, and the sunlight is AM1.5G. The sphere is far smaller than the wavelength, and a value for a range is a mean over photon energy. The dip is the lowest clear local minimum from 390 to 750 nm, and its place is only rough.", "r²SCAN+rVV10 misplaces the f levels of La, so the transitions from or to them are unreliable.", "The lowest plasmon is taken as the first energy at which ε₁ rises through zero with an ε₂ under 2, or under 5 if that zero is sharp. The strongest peak of energy loss can lie far higher. Over 8 eV ε₁ often grazes zero, so the plasmon can be many eV wide, and another zero could have counted. Its energy hasn't been tested against measurement."], "structure": {"cell": {"a": 7.495, "b": 12.963, "c": 7.479, "beta": 109.5}, "sites": [["Ag", "2a", 0, 0, 0], ["La", "4i", 0.2541, 0, 0.7471], ["La", "8j", 0.2468, 0.3305, 0.7474], ["Se", "2d", 0, 0.5, 0.5], ["Se", "4g", 0, 0.3339, 0], ["Se", "4h", 0, 0.1662, 0.5]], "relaxed_in": "r²SCAN+rVV10", "starting_structure": "a calculated one from the Alexandria database"}, "values": {"unscreened_plasma_energy_of_free_electrons_eV": 2.21, "least_unscreened_plasma_energy_over_polarisations_eV": 2.01, "polarisation_of_plasmon_and_onset": "in the direction in which the crystal conducts best", "lowest_plasmon_eV": 11.49, "interband_onset_eV": null, "reflectance_percent": {"450 nm": 27, "550 nm": 17, "633 nm": 48, "650 nm": 53}, "permittivity_at_633_nm": {"ε1": -2.5, "ε2": 3.3}, "dip_in_reflectance": {"wavelength_nm": 520, "reflectance_percent": 15}, "interband_ε2": {"0.5 eV": 51, "0.75 eV": 48, "1 eV": 40, "1.25 eV": 18, "1.5 eV": 7.9, "2 eV": 3.1, "3 eV": 5.5, "5 eV": 5.6}, "plasmonic_quality_−ε1/ε2_at_633_nm": 0.75, "colour_CIELAB": {"L*": 56, "a*": 31, "b*": -2, "C*": 31}, "sunlight_absorbed_by_an_opaque_piece_percent": 49, "daylight_through_a_10_nm_film_percent": 73, "width_of_hyperbolic_range_eV": 0.0, "absorption_of_a_small_sphere_in_water_um2_per_um3": {"400 to 700 nm": 29, "700 to 1350 nm": 10}, "mean_interband_ε2_from_800_to_2500_nm": 32}, "ground_state": {"method": "r²SCAN+rVV10", "program": "dft", "energy_above_hull_meV_per_atom": 23, "magnetic_order": "none"}, "notes_on_the_results": {"notes": ["The free electrons' plasma energy is 2.21 eV (2.4 at 53° from c, 2.2 at 34° from a and 2.0 along b). The plasmon is given for light polarised in the direction in which the crystal conducts best. That polarisation's ε₁ first rises through zero at 0.37 eV, but with an ε₂ of 54 that is too damped to count as a plasmon. The lowest zero that is sharp, or has little loss, is the plasmon at 11.49 eV.", "Up to 8 eV, the mean ε₂ of the transitions between bands has local peaks of 6.1 at 2.8 eV and 9.0 at 5.3 eV. For light polarised in the direction in which the crystal conducts best, the ε₂ of the transitions between bands is already over 1 at 0.3 eV, the lowest energy that is looked at, so no onset is given. A clear window, in which it stays under 1 just above the plasmon, is looked for only where the plasmon lies under 5 eV.", "At 633 nm, depending on the polarisation, the reflectance runs from 45 to 52%, a contrast of 7 points.", "Between 0.5 and 5 eV, a small sphere of it in water absorbs with its most prominent peak at 1.94 eV, where its cross-section for each volume is 57 μm² per μm³ and ε is −2.4 + 3.2i for the polarisation that absorbs most. The sphere's plasmon needs ε₁ near −3.5 and a small ε₂.", "From 7.16 eV to 7.50 eV, ε₁ is negative for one polarisation and positive for another, and that is the widest of several such stretches. But to count as hyperbolic it has to be larger in size than ε₂ in both, and no such range is 0.05 eV wide. Within that stretch it comes nearest at 7.45 eV, where ε is −0.21 + 6.5i at 28° from c and 0.24 + 6.8i along b."]}, "run_times": {"this_property": ["r²SCAN+rVV10 single point with independent-particle optics (12 atoms, 192 k-points, 48-point k-mesh for the optics, 248 bands, k·p interpolation between the k-points): 75 s on 16 vCPUs (AMD EPYC)."]}}